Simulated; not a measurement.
{"formula": "Gd3Cu4Sn4", "space_group": "Immm", "property": "relaxed structure and formation energy", "method": {"name": "r²SCAN", "program": "dft", "known_error": "On alloys and other crystals with few anions or none in our tests, it missed measured formation enthalpies by 0.05 eV per atom and volumes by 1.5% on average. Its competing phases and elements may have used one too. Put on one zero, their energies agreed within 0.13 meV per atom in nine of ten, but about one magnetic run in fifty ended in another state."}, "notes": ["A learned potential took the relaxation's first steps, and DFT finished it. No distortion of lower symmetry was looked for, except any that an order of spins or orbitals brings, so the crystal may be unstable against one.", "The values with spin–orbit coupling rest on a further run, with no atom moved and the spins started along c. All the others leave it out.", "The hull is built from a list of measured and predicted phases of these elements, in the same method. Most of those were relaxed by a learned potential and then loosely by DFT, which in a few left the potential's cell as it was.", "In our tests the cohesive energies of 22 transition metals missed by 0.4 eV per atom on average, and a compound carries its elements' errors in proportion.", "The states at the Fermi level are averaged over about 0.1 eV.", "A label such as Gd1 counts that element's sites, in the structure's order.", "The formation energy is relative to ferromagnetic hcp Gd, fcc Cu and grey Sn.", "r²SCAN puts grey tin, the reference for Sn, about 0.1 eV per atom too far below white tin, the metal (against the real difference in Mehl et al., arXiv:2010.07168). So a metal's formation energy can be about 0.1 eV too high for each Sn atom, as our fit to measured intermetallics also finds, with a wide scatter. That changes its energy above the hull only where elemental Sn is a competing phase.", "r²SCAN can choose the wrong magnetic order in a metal."], "caution": "Some of these results are doubtful; see the notes after them.", "structure": {"cell": {"a": 4.488, "b": 6.937, "c": 14.773}, "sites": [["Gd", "2a", 0, 0, 0], ["Gd", "4j", 0.5, 0, 0.3677], ["Cu", "8l", 0, 0.3151, 0.3306], ["Sn", "4h", 0, 0.2017, 0.5], ["Sn", "4i", 0, 0, 0.2166]], "relaxed_in": "r²SCAN", "before_relaxation": {"source": "a measured one from the Crystallography Open Database", "space_group": "Immm", "cell": {"a": 4.474, "b": 6.946, "c": 14.737}, "sites": [["Gd", "2a", 0, 0, 0], ["Gd", "4j", 0.5, 0, 0.371], ["Cu", "8l", 0, 0.314, 0.327], ["Sn", "4h", 0, 0.201, 0.5], ["Sn", "4i", 0, 0, 0.215]]}}, "values": {"formation_energy_eV_per_atom": -0.538, "energy_above_hull_meV_per_atom": 0, "cohesive_energy_eV_per_atom": 4.24, "band_gap_eV": 0.0, "states_at_fermi_level_per_eV_per_atom": 0.21, "unenhanced_sommerfeld_coefficient_mJ_per_K2_per_mol_of_atoms": 0.5, "density_g_per_cm3": 8.67, "volume_Å3_per_atom": 20.91, "magnetic_order": "antiferromagnetic", "kind_of_order_is_decided_in_this_method": false, "net_moment_μB_per_formula_unit": 0.0, "formation_energy_with_spin_orbit_eV_per_atom": -0.54, "band_gap_with_spin_orbit_eV": 0.0, "states_at_fermi_level_with_spin_orbit_per_eV_per_atom": 0.21, "dimensions_of_bonding": 3, "is_polar": false, "nearest_neighbours_Å": {"Cu–Cu": 2.56, "Cu–Sn": 2.62, "Gd–Sn": 3.05}, "neighbours": {"Gd1": "6 Sn (4 at 3.05 and 2 at 3.20 Å)", "Gd2": "8 Sn (2 at 3.16, 4 at 3.29 and 2 at 3.69 Å), 6 Cu (4 at 3.18 and 2 at 3.20 Å) and 3 Gd (1 at 3.91 and 2 at 3.98 Å)", "Cu": "1 Cu at 2.56 Å, 4 Sn (1 at 2.62, 2 at 2.68 and 1 at 2.76 Å) and 3 Gd (2 at 3.18 and 1 at 3.20 Å)", "Sn1": "2 Cu at 2.62 Å, 1 Sn at 2.80 Å and 6 Gd (2 at 3.05 and 4 at 3.29 Å)", "Sn2": "6 Cu (4 at 2.68 and 2 at 2.76 Å) and 5 Gd (2 at 3.16, 1 at 3.20 and 2 at 3.69 Å)"}, "lowest_mixture_of_other_formulas": [{"formula": "GdCuSn", "space_group": "F-43m", "share_of_atoms": 0.545, "formation_energy_eV_per_atom": -0.635, "structure_is_by_analogy": true}, {"formula": "GdCu2Sn2", "space_group": "C2/m", "share_of_atoms": 0.455, "formation_energy_eV_per_atom": -0.392, "structure_is_by_analogy": true}], "energy_above_that_mixture_meV_per_atom": -14}, "measured": ["Measured at an unlisted temperature: a = 4.474 Å, b = 6.946 Å and c = 14.737 Å (Ukrains'kii Fizichnii Zhurnal (Ukrainian Edition) 29, 1395, 1984; COD 1525307). The relaxed volume is 0.4% larger. In the measured cell, the relaxed fractional coordinates put every atom within 0.06 Å of its measured place.", "The measured magnetic order is antiferromagnetic, by magnetic susceptibility and Mössbauer spectroscopy, on a polycrystal, at low temperature (Łątka et al., Acta Physica Polonica A, 2008).", "The measured Néel temperature is about 13 K, the higher of two antiferromagnetic transitions, by magnetic susceptibility and Mössbauer spectroscopy, on a polycrystal (Łątka et al., Acta Physica Polonica A, 2008).", "A real order can be non-collinear, or repeat over a longer distance than any of the few arrangements that are calculated.", "Measured: volume 20.82 Å³/atom (diffraction)."], "notes_on_the_results": {"notes": ["Another structure of this formula, one built by analogy with a form of Ho₃Cu₄Sn₄, in space group C2/m, lies 2 meV per atom below the crystal, which counts as a tie, and has nearly the same volume.", "The relaxed crystal is itself among the listed phases, and the Materials Project or the COD lists a sample in its space group.", "The magnetic order is undecided, since the lowest states are too close to rank with confidence.", "Its electrons could fill whole bands, but these overlap the next by at least 1.02 eV."]}, "run_times": {"relaxation_and_ground_state": ["r²SCAN single point, 4 runs (11 atoms, spin-polarised): from 20 s (48 k-points) to 47 s (192 k-points, light settings) on 4 vCPUs (AMD EPYC), summing to 2.2 min.", "r²SCAN single point, 16 runs (spin-polarised): from 9 s (11 atoms, 240 k-points, light settings) to 1.7 min (22 atoms, 216 k-points) on 16 vCPUs (AMD EPYC), summing to 9.7 min.", "r²SCAN relaxation, 4 runs (spin-polarised, 4 steps): from 21 s (11 atoms, 200 k-points) to 2.6 min (22 atoms, 216 k-points) on 16 vCPUs (AMD EPYC), summing to 4.4 min.", "r²SCAN single point with band energies (22 atoms, 216 k-points, bands at 150 k-points, spin-polarised): 4.5 min on 16 vCPUs (AMD EPYC).", "r²SCAN single point with density of states (22 atoms, 48 k-points, 384-point k-mesh for the density of states, spin-polarised): 1.8 min on 16 vCPUs (AMD EPYC).", "r²SCAN+SOC single point with density of states (22 atoms, 48 k-points, 384-point k-mesh for the density of states): 36 min on 16 vCPUs (AMD EPYC).", "Together these used 15 vCPU-hours."]}}